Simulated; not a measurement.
{"formula": "Al2SbAs", "space_group": "P-4m2", "property": "a dopant's or impurity's charge states, levels and formation energy", "of": {"defect": "S on As's site"}, "series": ["Guests on As's site in Al2SbAs (P-4m2)", "S on As's site in different crystals"], "results": {"r²SCAN+rVV10": {"method": {"name": "r²SCAN+rVV10 supercell at one k-point, searched from several starting structures in PBEsol, corrected for its size, and set against HSE06's band edges, with the energies of the states that are stable or nearly so from a larger supercell of 96 atoms at four k-points", "program": "VASP 6.6.1 for the supercells and the alignment of the band edges, and our DFT code for the host's permittivities, gap in HSE06 and competing phases, with our own scripts for the search, the relaxations and the size correction", "known_error": "As it's run here, 16 levels of single donors were 0.12 eV from measured ones on average, or 39% of their mean depth. It gave no value for 4 more, which may be the harder ones. The tests of the method as it's run here weren't blind: the calculation, and our rules for which values count, were refined after results on those cases had been seen, though nothing was fitted to them. With earlier builds and no larger supercell, a blind test missed our pass mark on 20 donors, whose depths were 0.15 eV from measured ones on average (75% of the mean depth). Formation energies were checked only for 8 interstitial 3d metals in Si, and were 0.43 eV (16%) from measured ones on average, and mostly too low.", "formation_energies": "They are VASP's, all lowered by 0.05 eV, which is our DFT code's difference from it on single points at a charge of +1, each with its own elements. That is because VASP's PAW files here are lighter."}, "values": {"host_band_gap_in_HSE06_eV": 1.33, "stable_charges": [1, 0], "further_charges_may_be_stable": true, "transition_levels": [{"charges": "+1/0", "rests_on": "a hydrogen-like model with r²SCAN's band mass", "above_valence_band_eV": 1.31, "below_conduction_band_eV": 0.02, "kind": "shallow donor"}], "formation_energy_with_fermi_level_at_valence_band_top_eV": {"+1": -0.14, "0": 1.17}, "formation_energy_with_fermi_level_in_mid_gap_eV": 0.53, "growth_for_these_energies": {"favours_the_defect": "most", "chemical_potentials_from_elements_at_0_K_eV": {"S": -2.1, "As": -1.22}, "in_equilibrium_with": ["the phases into which the crystal would decompose, in its place", "elemental Al", "solid AlAs from the Materials Project", "solid Al₂S₃ from the Materials Project"]}}, "bader_charges": {"method": "Bader's partition of r²SCAN+rVV10's density in our DFT code, on VASP's structures and spins, in units of e. They are usually much smaller than formal charges.", "by_the_cell's_charge": {"+1": {"guest": -1.66, "atom_that_it_replaces": -2.06, "nearest_neighbours": [{"element": "Al", "count": 4, "mean_charge": 2.0, "in_the_perfect_crystal": 1.99}]}}}, "second_code": {"method": "Our DFT code repeated the stable states in r²SCAN+rVV10 as single points on VASP's structures and spins, with its own PAW files and its own energies of the elements. It then searched each for a lower electronic state, with the spin free and the atoms held. The structures, the band edges, any change in a larger supercell and any hydrogen-like estimate are taken from the first calculation, so those aren't checked.", "formation_energy_from_the_elements_in_mid_gap": {"VASP_eV": -0.3, "dft_eV": -0.36, "difference_as_percent": -17.8}, "search_by_charge": {"+1": "It found no state more than 0.05 eV lower."}}}, "HSE06": {"method": {"name": "HSE06 supercell at one k-point, with the atoms relaxed from where r²SCAN+rVV10 left them after a search in PBEsol, and corrected for its size, with r²SCAN+rVV10's changes of energy in a larger supercell of 96 atoms at four k-points", "program": "Our DFT code, after the semilocal runs in VASP 6.6.1, with our own scripts for the search, the relaxations and the size correction", "known_error": "As it's run here, 19 levels of single donors were 0.10 eV from measured ones on average, or 32% of their mean depth. It gave no value for 1 more, which may be the harder ones. The tests of the method as it's run here weren't blind: the calculation, and our rules for which values count, were refined after results on those cases had been seen, though nothing was fitted to them. With an earlier build of VASP, no larger supercell and the atoms held, a blind test missed our pass mark on 20 donors, whose depths were 0.13 eV from measured ones on average (59% of the mean depth)."}, "values": {"host_band_gap_eV": 1.34, "stable_charges": [1, 0], "further_charges_may_be_stable": true, "transition_levels": [{"charges": "+1/0", "rests_on": "a hydrogen-like model with r²SCAN's band mass", "above_valence_band_eV": 1.32, "below_conduction_band_eV": 0.02, "kind": "shallow donor"}]}}, "DD-RSH-CAM": {"method": {"name": "DD-RSH-CAM supercell at one k-point, with the atoms relaxed from where r²SCAN+rVV10 left them after a search in PBEsol, and corrected for its size, with r²SCAN+rVV10's changes of energy in a larger supercell of 96 atoms at four k-points", "program": "Our DFT code, after the semilocal runs in VASP 6.6.1, with our own scripts for the search, the relaxations and the size correction", "known_error": "As it's run here, 20 levels of single donors were 0.15 eV from measured ones on average, or 50% of their mean depth, and mostly too deep. The tests of the method as it's run here weren't blind: the calculation, and our rules for which values count, were refined after results on those cases had been seen, though nothing was fitted to them. With an earlier build of VASP, no larger supercell and the atoms held, a blind test missed our pass mark on 17 donors, whose depths were 0.19 eV from measured ones on average (79% of the mean depth)."}, "values": {"host_band_gap_eV": 1.42, "stable_charges": [1, 0], "further_charges_may_be_stable": true, "transition_levels": [{"charges": "+1/0", "rests_on": "a hydrogen-like model with r²SCAN's band mass", "above_valence_band_eV": 1.4, "below_conduction_band_eV": 0.02, "kind": "shallow donor"}]}}}, "agreement": "The functionals r²SCAN+rVV10, HSE06 and DD-RSH-CAM agree that this defect can turn positive (a donor level), and that it is stable at a charge of +1 and 0. A level counts here however deep it is, and needn't dope the crystal. Further charges may be stable in each. The one level that can be compared is (+1/0): r²SCAN+rVV10, HSE06 and DD-RSH-CAM make it shallow by the same hydrogen-like model, and differ by 1% of the gap. These results aren't independent: the hybrids start from r²SCAN+rVV10's structures and spins, or from each other's, and try no other charge, and r²SCAN+rVV10 takes HSE06's band edges.", "formation_energy_from_the_elements_in_mid_gap": {"about": "The guest comes from its element at 0 K, and any atom that it replaces returns to its own, so no compound limits their chemical potentials. The Fermi level is in the middle of HSE06's gap, and each method has its own lowest charge there. The elements have r²SCAN's structures and magnetic orders in each method, but for weak moments and moves worth under 0.05 eV, and any change that r²SCAN found in a larger supercell is added in each. Unless it's noted otherwise, the r²SCAN and rev-vdW-DF2 values are VASP's, shifted by our DFT code's difference from it on single points in r²SCAN. The HSE06 value comes from the same code and supercells as its levels, with no dispersion forces. The rev-vdW-DF2 value comes from single points in VASP on r²SCAN's structures and spins, at each charge within 0.5 eV of the lowest in r²SCAN. HSE06's and rev-vdW-DF2's formation energies haven't been checked against measurements.", "r²SCAN+rVV10": {"program": "VASP, shifted towards our DFT code", "charge": 1, "energy_eV": -0.36}, "HSE06": {"program": "our DFT code", "charge": 1, "energy_eV": -0.26, "by_charge_with_fermi_level_at_valence_band_top_eV": {"+1": -0.93}}, "rev-vdW-DF2": {"program": "VASP, shifted towards our DFT code", "charge": 1, "energy_eV": -0.47}, "agreement": {"on_the_sign": "they agree", "spread_eV": 0.21, "spread_as_percent_of_the_mean_size": 58}}, "explaining_quantities": {"about": "These are for the first supercell, and the charges that came out stable, except those whose energy is only an estimate. Each functional relaxes from the last one's structure, and stops once it's predicted to gain under 8 meV more (16 in r²SCAN, after its first step), so distances may be a few hundredths of an Å off its own minimum, or still the last one's. One k-point can split bonds that should be equal, by as much as 6% for a soft centre in a narrow gap, and so a splitting of that size doesn't show a real distortion. A guest's move off its site may be false too. Orbitals are Kohn–Sham ones at the supercell's one k-point, which misses the band edges, and count from that functional's own valence-band top with no correction for the cell's charge, so they aren't transition levels. The nearest atoms needn't all be bonded.", "host_band_edges_on_r²SCAN+rVV10's_structure_with_the_mean_potentials_aligned": {"r²SCAN+rVV10": {"valence_band_top_eV": 0.0, "conduction_band_bottom_eV": 1.02}, "HSE06": {"valence_band_top_eV": -0.25, "conduction_band_bottom_eV": 1.08}}, "host_static_permittivity_in_r²SCAN_principal_values": [11.1, 11.1, 11.2], "r²SCAN+rVV10": {"moments_and_shares": "within VASP's atomic spheres", "nearest_atoms_of_the_replaced_atom_Å": {"Al": [2.49, 2.49, 2.49, 2.5]}, "by_charge": {"+1": {"no_atom_moved_in_this_functional": true, "nearest_atoms_Å": {"Al": [2.47, 2.5, 2.5, 2.52]}, "guest_off_its_site_Å": 0.01, "largest_move_of_a_host_atom_Å": 0.04, "the_cell's_moment_μB": 0, "highest_filled_orbital": {"eV": -0.36, "percent_on_the_guest": 0}, "lowest_empty_orbital": {"eV": 1.34, "percent_on_the_guest": 6}}}}, "HSE06": {"moments_and_shares": "Hirshfeld's and Voronoi's, in our DFT code", "nearest_atoms_of_the_replaced_atom_Å": {"Al": [2.5, 2.5, 2.5, 2.5]}, "by_charge": {"+1": {"no_atom_moved_in_this_functional": true, "nearest_atoms_Å": {"Al": [2.47, 2.5, 2.51, 2.52]}, "guest_off_its_site_Å": 0.01, "largest_move_of_a_host_atom_Å": 0.04, "the_cell's_moment_μB": 0, "highest_filled_orbital": {"eV": -0.41, "percent_on_the_guest": 0}, "lowest_empty_orbital": {"eV": 1.71, "percent_on_the_guest": 4}}}}, "DD-RSH-CAM": {"moments_and_shares": "Hirshfeld's and Voronoi's, in our DFT code", "nearest_atoms_of_the_replaced_atom_Å": {"Al": [2.5, 2.5, 2.5, 2.5]}, "by_charge": {"+1": {"no_atom_moved_in_this_functional": true, "nearest_atoms_Å": {"Al": [2.47, 2.5, 2.51, 2.52]}, "guest_off_its_site_Å": 0.01, "largest_move_of_a_host_atom_Å": 0.04, "the_cell's_moment_μB": 0, "highest_filled_orbital": {"eV": -0.41, "percent_on_the_guest": 0}, "lowest_empty_orbital": {"eV": 1.77, "percent_on_the_guest": 4}}}}}, "structure": {"host": {"relaxed_in": "r²SCAN+rVV10", "relaxed_by": "our DFT code", "cell": {"a": 4.179, "c": 5.918}, "sites": [["Al", "2g", 0, 0.5, 0.2691], ["Sb", "1a", 0, 0, 0], ["As", "1c", 0.5, 0.5, 0.5]], "starting_structure": "an ordered model of a disordered alloy, made by putting other elements into a structure from the Materials Project or the Crystallography Open Database and relaxing it with the learned potential PET-OMat"}, "defect_in_r²SCAN+rVV10": {"supercell_vectors_Å": [[-4.179, -8.358, -5.918], [4.179, -8.358, 5.918], [-8.358, 4.179, 5.918]], "the_16_nearest_atoms_from_the_guest_by_charge_Å": {"+1": [["Al", 2.07, 0.0, -1.35], ["Al", -0.01, 2.1, 1.36], ["Al", -2.1, 0.0, -1.35], ["Al", -0.01, -2.12, 1.36], ["Sb", 2.06, -2.09, -2.93], ["Sb", 2.07, 2.09, -2.93], ["Sb", 2.09, 2.06, 2.94], ["Sb", -2.07, -2.09, -2.94], ["As", 4.16, -0.01, 0.01], ["Sb", -2.07, 2.1, -2.93], ["Sb", 2.09, -2.07, 2.94], ["Sb", -2.1, 2.06, 2.95], ["Sb", -2.1, -2.07, 2.94], ["As", -4.17, 0.01, 0.03], ["As", 0.0, 4.17, -0.01], ["As", -0.01, -4.19, -0.02]]}}}, "notes": {"on all the methods": ["Charges from +1 to −1 were calculated, in a supercell of 48 atoms whose images lie 11.1 Å apart. There, at one mean-value k-point, away from Γ, VASP relaxed 18 defect structures with PBEsol, and then, with r²SCAN+rVV10, the best at each charge that the defect held. A relaxation stops, often at its first step in the second functional, once it is predicted to gain under 4 meV more in the first or 8 meV in the second (16 after its first step), and that gain is counted. One that runs out of steps may have up to 50 meV left. The size correction (after Kumagai and Oba) uses a static permittivity of 11.1 to 11.2 by axis. Of the structures in PBEsol, 8 began from random distortions, at charges of +1 and 0. Where PBEsol left other forms near the best there, the lowest few were relaxed in r²SCAN+rVV10 too. That stage found no clearly lower state that is counted.", "At a charge of +1, it has 4 Al at 2.47 to 2.52 Å, where As had 4 Al at 2.50 Å.", "At a charge of −1 the extra electrons spread widely from each of the search's usual starting structures that settled in PBEsol, whose conduction band lies too low. So four distorted starting structures were relaxed again at a k-point where that band lies 0.42 eV higher. The lowest structure that kept those electrons localised wasn't the best at that charge back at the usual k-point. A DX centre isn't ruled out.", "Only the nearest neighbours are listed, so longer bonds may be left out.", "Every value leaves out spin–orbit coupling, which in r²SCAN+rVV10 narrows the host's gap by 0.17 eV (17%).", "The host was relaxed with its symmetry kept. On a coarser k-mesh that both codes took, VASP's gap with the supercell's PAW files differs from our DFT code's in HSE06 by +0.025 eV (+1.9%), and in DD-RSH-CAM by +0.101 eV (+7.2%). The conduction-band bottom is set by our DFT code's gap, so depths below it from VASP's cells would change by as much against VASP's own.", "DD-RSH-CAM's share of exact exchange comes from the electronic permittivity in r²SCAN, and wasn't made self-consistent. Fitted to the screening in the random-phase approximation on r²SCAN's bands, its inverse range is 1.17 Å⁻¹.", "The search can still miss a lower structure. In 91 settled defects of a random sample, twelve further random starting structures at each charge that they held lowered the least energy at some Fermi level by over 0.1 eV in 11, in r²SCAN's first supercell. The median of those falls was 0.4 eV (17% of the gap), and the largest 1.9 eV. Counting unstable charges too, 27 of 424 states fell by over 0.1 eV. This record's values include no such further random structures.", "To scale any error here, 0.1 eV is 7.5% of this crystal's gap in HSE06. The tests and other runs of ours that the methods' notes cite mostly used earlier builds of the programs."], "on r²SCAN+rVV10": ["Aligned by the mean electrostatic potential, HSE06's valence-band top lies 0.25 eV below r²SCAN+rVV10's, and its conduction-band bottom 0.06 eV above r²SCAN+rVV10's, whose gap is 1.02 eV with the supercell's settings. Unless it is said below, a deep level stays put while those edges move, so its depth changes by that edge's shift.", "With r²SCAN+rVV10, VASP also relaxed the states that are stable or nearly so in a larger supercell, of 96 atoms whose images lie 14.5 Å apart, and corrected them likewise. That changed their energies by +0.01 eV at +1 and +0.06 eV at 0. In that cell they and the perfect crystal were last relaxed with four k-points in place of one, which by itself changed their energies by up to 0.01 eV, except that a state with a trapped or a widely spread carrier kept one, and takes that change from a state without it. The results include those changes, while the structures are the first cell's. Any other charge takes the change of the nearest one that was repeated. Counting from the valence-band top, the first cell alone gave (+1/0) shallow, about 0.024 eV from the conduction-band bottom by a hydrogen-like model.", "The level (+1/0) is shallow: no deeper state of its electron was found by a search that began in PBEsol, and a hydrogen-like model with a calculated band mass of 0.22 free-electron masses binds it by roughly 0.024 eV.", "These energies put the crystal 37 meV per atom above its competing phases of other formulas, so it is taken as level with them, which narrows the chemical potentials' range or fixes them.", "With the Fermi level at the valence-band top, the formation energy is 3.20 eV at a charge of −1. By these runs that charge is never stable, and in a larger cell the defect may not keep it.", "With the Fermi level less than 0.14 eV above the valence-band top its energy is below zero, so it would form until it had pushed the Fermi level back.", "The chemical potentials rest on energies at 0 K in r²SCAN+rVV10, by our DFT code, of the elements, the host and any competing phases, each relaxed within its symmetry and searched for lower magnetic states in small cells. Those phases were picked from lists of known and predicted crystals by earlier calculations and learned potentials' estimates, so one may have been missed. Unmeasured cells that seem to be only the host with a little of the guest weren't counted."], "on HSE06": ["Our DFT code then relaxed the perfect cell and three of the defect's structures in HSE06, on the same lattice but without dispersion forces. The perfect cell's atoms moved by up to 0.01 Å, which gained 0.01 eV, and the defect's structures were given the same moves beforehand. The valence-band top and the gap of 1.34 eV are HSE06's by our DFT code for the crystal's own cell, whose atoms were relaxed likewise, but on a k-mesh and with its symmetry kept. That widened the gap by 0.01 eV.", "At each structure's end our DFT code searched for a lower electronic state, with the net spin free. The atoms were held in that search, so it can miss a state that is lower only once they have moved. For the states that count it found none more than 0.03 eV lower.", "With r²SCAN+rVV10, VASP also relaxed the states that are stable or nearly so in a larger supercell, of 96 atoms whose images lie 14.5 Å apart, and corrected them likewise. That changed their energies by +0.01 eV at +1 and +0.06 eV at 0. In that cell they and the perfect crystal were last relaxed with four k-points in place of one, which by itself changed their energies by up to 0.01 eV, except that a state with a trapped or a widely spread carrier kept one, and takes that change from a state without it. HSE06 wasn't run in that cell, and its energies at those charges are given the same changes. Any other charge takes the change of the nearest one that was repeated.", "As the Fermi level rises through the gap, the defect's charge goes from +1 to 0. (+1/0) is shallow: no deeper state of its electron was found, and a hydrogen-like model with a calculated band mass of 0.22 free-electron masses binds it by roughly 0.024 eV. No negative state was found to be stable in the gap (though the crossing (+1/−1) lies only 0.28 eV inside the conduction band).", "Counting from the valence-band top, the study from r²SCAN+rVV10's energies, in HSE06's gap of 1.33 eV on r²SCAN's structure, has (+1/0) shallow, about 0.024 eV from the conduction-band bottom by a hydrogen-like model.", "The defect's own relaxation in HSE06 gained 0.00 eV at +1, 0.00 eV at 0 and 0.00 eV at −1.", "A shallow level's depth isn't the hybrid's own, since the model takes the mass and permittivity that the study in r²SCAN used."], "on DD-RSH-CAM": ["Our DFT code then relaxed the perfect cell and three of the defect's structures in DD-RSH-CAM, on the same lattice but without dispersion forces. The perfect cell's atoms moved by up to 0.01 Å, which gained 0.00 eV, and the defect's structures were given the same moves beforehand. The valence-band top and the gap of 1.42 eV are DD-RSH-CAM's by our DFT code for the crystal's own cell, whose atoms were relaxed likewise, but on a k-mesh and with its symmetry kept. That widened the gap by 0.01 eV. DD-RSH-CAM's share of exact exchange falls from 100% at short range to 11% at long range, which is the inverse of the crystal's electronic permittivity, and is half way between at 0.4 Å.", "At each structure's end our DFT code searched for a lower electronic state, with the net spin free. The atoms were held in that search, so it can miss a state that is lower only once they have moved. For the states that count it found none more than 0.03 eV lower.", "With r²SCAN+rVV10, VASP also relaxed the states that are stable or nearly so in a larger supercell, of 96 atoms whose images lie 14.5 Å apart, and corrected them likewise. That changed their energies by +0.01 eV at +1 and +0.06 eV at 0. In that cell they and the perfect crystal were last relaxed with four k-points in place of one, which by itself changed their energies by up to 0.01 eV, except that a state with a trapped or a widely spread carrier kept one, and takes that change from a state without it. DD-RSH-CAM wasn't run in that cell, and its energies at those charges are given the same changes. Any other charge takes the change of the nearest one that was repeated.", "As the Fermi level rises through the gap, the defect's charge goes from +1 to 0. (+1/0) is shallow: no deeper state of its electron was found, and a hydrogen-like model with a calculated band mass of 0.22 free-electron masses binds it by roughly 0.024 eV. No negative state was found to be stable in the gap (though the crossing (+1/−1) lies only 0.17 eV inside the conduction band).", "Counting from the valence-band top, the study from r²SCAN+rVV10's energies, in HSE06's gap of 1.3 eV, has (+1/0) shallow, about 0.024 eV from the conduction-band bottom by a hydrogen-like model.", "The defect's own relaxation in DD-RSH-CAM gained 0.00 eV at +1, 0.00 eV at 0 and 0.00 eV at −1.", "A shallow level's depth isn't the hybrid's own, since the model takes the mass and permittivity that the study in r²SCAN used."]}, "run_times": ["HSE06 single point, with a search for lower states, in our DFT code (48 atoms): 80 s on 8 vCPUs (AMD EPYC).", "HSE06 relaxation, with a search for lower states, in our DFT code, 4 runs (48 atoms): 55 to 394 s each on 8 vCPUs (AMD EPYC, Intel Xeon).", "HSE06 band edges of the host in our DFT code (4 atoms): 5 s on 16 vCPUs (AMD EPYC).", "HSE06 relaxation of the host's own cell in our DFT code (4 atoms): 9 s on 8 vCPUs (AMD EPYC).", "HSE06 band edges of the host in our DFT code (4 atoms): 7 s on 8 vCPUs (AMD EPYC).", "DD-RSH-CAM single point, with a search for lower states, in our DFT code (48 atoms): 116 s on 8 vCPUs (AMD EPYC).", "DD-RSH-CAM relaxation, with a search for lower states, in our DFT code, 4 runs (48 atoms): 111 to 198 s each on 8 vCPUs (AMD EPYC, Intel Xeon).", "DD-RSH-CAM band edges of the host in our DFT code (4 atoms): 6 s on 16 vCPUs (AMD EPYC).", "DD-RSH-CAM relaxation of the host's own cell in our DFT code (4 atoms): 16 s on 8 vCPUs (Intel Xeon).", "DD-RSH-CAM band edges of the host in our DFT code (4 atoms): 11 s on 8 vCPUs (AMD EPYC).", "HSE06 single point of a reference in our DFT code, 2 runs (2 to 32 atoms): 28 to 44 s each on 8 vCPUs (AMD EPYC).", "r²SCAN+rVV10 single point, with a search for lower states, in our DFT code, 2 runs (48 atoms): 30 to 38 s each on 8 vCPUs (AMD EPYC).", "r²SCAN+rVV10 single point of a reference in our DFT code, 2 runs (2 to 32 atoms): 6 to 8 s each on 8 vCPUs (AMD EPYC, Intel Xeon)."]}